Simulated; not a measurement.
{"formula": "Rb2MnGeBr6", "space_group": "Fm-3m", "property": "magnetic ground state among collinear orders", "method": {"name": "r²SCAN+U+rVV10 (U = 1.7 eV on Mn)", "program": "dft", "known_error": "On oxides and halides with a U in our tests, it told rightly whether a magnet has a net moment or is an antiferromagnet in 158 of 184, missed measured ordered moments by 0.3 μB on average, and gave an order to 10 of 11 that really have none. Its competing phases and elements may have used any of our builds. Put on one zero, their energies agreed within 0.13 meV per atom in nine of ten, but about one magnetic run in fifty ended in another state."}, "notes": ["The moments are spins alone, and a site's is that within a sphere whose radius is about 0.4 of its atom's shortest bond.", "In our tests on five chlorides and bromides, the gap in r²SCAN with a U was up to 1.5 eV too narrow."], "caution": "Some of these results are doubtful; see the notes after them.", "values": {"magnetic_order": "antiferromagnetic", "kind_of_order_is_decided_in_this_method": true, "net_moment_μB_per_formula_unit": 0.0, "site_moments_μB": {"Mn": [4.5, -4.5]}, "list_of_orders": [{"order": "the ground state's order (spins opposed in half of the Mn–Mn pairs at 7.64 Å)", "energy_meV_per_magnetic_atom": -20}, {"order": "spins opposed in 2/3 of the Mn–Mn pairs at 7.64 Å", "energy_meV_per_magnetic_atom": -1.6}, {"order": "parallel spins", "energy_meV_per_magnetic_atom": 0}]}, "structure": {"cell": {"a": 10.8}, "sites": [["Rb", "8c", 0.25, 0.25, 0.25], ["Mn", "4a", 0, 0, 0], ["Ge", "4b", 0.5, 0.5, 0.5], ["Br", "24e", 0.2459, 0, 0]], "relaxed_in": "r²SCAN+U+rVV10 (U = 1.7 eV on Mn)", "starting_structure": "a calculated one from the Alexandria database"}, "ground_state": {"method": "r²SCAN+U+rVV10", "program": "dft", "energy_above_hull_meV_per_atom": 36}, "notes_on_the_results": {"notes": ["By their coarse meshes of k-points, the list's energies can be several meV off.", "Spins are opposed in half of the Mn–Mn pairs at 7.64 Å and in all at 10.80 Å. The spins form alternating (111) layers, 6.2 Å apart. With its spins parallel, the net moment is 5.00 μB per formula unit, which counts the spin outside the spheres too.", "This is the lowest state found from three collinear starts. The list's distances and energies, per Mn, are from rougher runs with fewer k-points, on the structure relaxed from parallel spins. With the full k-points, and relaxed only where that promised a gain, this state lies 8.3 meV per Mn below parallel spins. Relaxing this order promised next to no gain, so its structure is the one to which the parallel start relaxed."]}}